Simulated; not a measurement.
{"material": "amorphous Al₀.₉Ta₀.₁O₁.₆ on GaN", "family": "amorphous insulators on GaN and silicon carbide", "design": {"channel": "GaN", "host": "Al", "guest": "Ta", "share": 0.1, "nitrogen": 0}, "what": "one cell of amorphous Al₀.₉Ta₀.₁O₁.₆", "formula": "Al41Ta5O74", "method": "Quenched from the melt with the learned potential PET-MAD, which also gave the vibrations, and relaxed with its cell in r²SCAN (our DFT code). The gap with vibrations is from one snapshot, so its difference from the gap at rest is noisy. A gap is at Γ. It passes over one filled level for every 20 anions, and up to as many empty ones that are spread over fewer than ten atoms. The number of empty levels that are passed over is 4 in r²SCAN, 4 in HSE06, and in dielectric-dependent PBE0 3 at rest and 4 in the snapshot. So those four gaps may not all end on the same level. With 3 empty levels passed over in each, and the same filled ones, the gaps would be 4.33, 5.53, 7.21 and 6.81 eV. Our DFT code is version 0.2.0, and VASP is version 6.6.1, in our patched build r10. PET-MAD gives forces in two ways, as the gradient of its energy and by a quicker direct prediction, which needn't agree with it. This cell was quenched with the gradient, and the glasses in the method's own check against measurements with the direct forces. The optical permittivity is from r²SCAN in VASP.", "check_against_measurements": {"summary": "Barriers for holes were compared with 18 photoemission values from three groups, mostly of simple oxides on GaN. A change of insulator within one group's values was 0.63 eV off, against 1.03 eV for predicting no change, but among the metal oxides alone it was hardly better than predicting no change. Barriers for electrons failed the same check (1.6 eV off, no better than no change), and oxynitrides, the interface's own dipole and the other properties are unchecked.", "properties": {"barrier for holes": {"bar": "missed, with an error in a change of 0.63 eV, where 0.5 was allowed and predicting no change gives 1.03", "least_change_taken_as_resolved": "0.65 eV"}}, "failed": {"barrier for electrons": "an error in a change of 1.63 eV, against a bar of 0.50 and 1.60 for predicting no change"}}, "known_limit": "Against 12 measured cases on GaN and SiC, ten of this method's conduction edges were within about 0.8 eV, as often high as low. MgO's was about 3 eV too low, and that of an oxide of Al and Ti 1.5 eV too high. So a change in the barrier for electrons between insulators was no better than predicting none.", "caveats": ["By our own rule, a cell is partly crystallised if its cations' strongest Bragg peak is over half a perfect crystal's. Glassy ones have 0.15 to 0.4 of it, and some lie between.", "The hybrid's gaps of these glasses can miss those of real films by about 2 eV either way. Silica's is 9.9 eV against a measured 8.9 (Afanas'ev and Stesmans, 2000), and MgO's barriers on GaN are 2.3 eV for holes and 0.1 for electrons, against a measured 1.2 and 2.8 (Supardan and colleagues, 2019)."], "quench_ps": 13.8, "partly_crystallised": false, "density_g_cm3": 3.849, "optical_permittivity_zz": 2.936, "gap_ev": {"r2scan": 4.398, "hse06": 5.614, "dielectric_dependent_pbe0": 7.205, "dielectric_dependent_pbe0_with_vibrations": 7.033}, "cations": {"Al": {"anions_around": 4.561, "median_bond_angstrom": 1.809}, "Ta": {"anions_around": 6.0, "median_bond_angstrom": 1.96}}, "largest_force_left_ev_angstrom": 0.025, "structure_from_learned_potential": {"lattice_angstrom": [[11.095, 0.0, 0.0], [0.0, 11.095, 0.0], [0.0, 0.0, 11.095]], "sites_fractional": [["O", 0.6801, 0.5179, 0.6117], ["O", 0.2923, 0.6031, 0.2156], ["O", 0.5978, 0.3569, 0.8312], ["O", 0.5189, 0.2098, 0.0108], ["O", 0.0475, 0.3287, 0.7485], ["O", 0.9812, 0.098, 0.1006], ["O", 0.9539, 0.8821, 0.0458], ["Al", 0.0133, 0.7252, 0.2218], ["O", 0.9896, 0.2774, 0.2458], ["O", 0.4307, 0.1106, 0.2162], ["O", 0.0968, 0.6932, 0.0832], ["O", 0.756, 0.1633, 0.9107], ["O", 0.8964, 0.8169, 0.2846], ["O", 0.7912, 0.1833, 0.4032], ["Al", 0.5579, 0.0528, 0.6533], ["O", 0.44, 0.1696, 0.6382], ["Al", 0.4581, 0.9505, 0.1866], ["Al", 0.0106, 0.4227, 0.3189], ["O", 0.3419, 0.8467, 0.2157], ["Ta", 0.346, 0.5099, 0.6441], ["O", 0.9775, 0.0405, 0.3266], ["Al", 0.5798, 0.838, 0.9368], ["Al", 0.9286, 0.4941, 0.9626], ["Al", 0.0108, 0.0125, 0.9568], ["Al", 0.0704, 0.6459, 0.7498], ["Ta", 0.8025, 0.6201, 0.6524], ["Al", 0.2619, 0.4474, 0.1538], ["O", 0.5154, 0.9476, 0.0359], ["O", 0.3732, 0.2639, 0.4049], ["Al", 0.2891, 0.2155, 0.6846], ["Al", 0.7144, 0.8408, 0.2678], ["Al", 0.2903, 0.8647, 0.8685], ["O", 0.2565, 0.2277, 0.0714], ["O", 0.3799, 0.9848, 0.4022], ["Ta", 0.6829, 0.3025, 0.9687], ["Ta", 0.5269, 0.2569, 0.4834], ["Al", 0.0396, 0.1656, 0.7323], ["O", 0.2076, 0.0404, 0.2454], ["O", 0.2973, 0.5057, 0.4511], ["O", 0.7268, 0.8807, 0.8791], ["Al", 0.9063, 0.9647, 0.1935], ["O", 0.8346, 0.4325, 0.3365], ["Al", 0.7072, 0.6052, 0.0991], ["O", 0.1425, 0.7944, 0.2711], ["O", 0.8062, 0.7957, 0.6507], ["Al", 0.1297, 0.3834, 0.8912], ["O", 0.1814, 0.7099, 0.8503], ["O", 0.4641, 0.8094, 0.8305], ["O", 0.9237, 0.0045, 0.8041], ["Al", 0.0281, 0.0507, 0.4821], ["Al", 0.9339, 0.2521, 0.0993], ["O", 0.5722, 0.0975, 0.4704], ["Al", 0.5436, 0.9391, 0.4307], ["Al", 0.8007, 0.7392, 0.9197], ["O", 0.5226, 0.9054, 0.5918], ["O", 0.9825, 0.5816, 0.2804], ["O", 0.6324, 0.4654, 0.1106], ["O", 0.3264, 0.7427, 0.0049], ["Al", 0.2146, 0.3445, 0.4297], ["O", 0.5541, 0.8727, 0.2824], ["O", 0.9549, 0.5472, 0.6573], ["Al", 0.9419, 0.8716, 0.7033], ["Al", 0.4053, 0.2328, 0.1202], ["O", 0.1646, 0.1888, 0.4003], ["O", 0.0779, 0.146, 0.8948], ["O", 0.6744, 0.2788, 0.5907], ["O", 0.4257, 0.6549, 0.5972], ["Al", 0.0691, 0.4284, 0.6251], ["Al", 0.2426, 0.7467, 0.1442], ["O", 0.0679, 0.7783, 0.6498], ["O", 0.7242, 0.062, 0.6574], ["O", 0.2489, 0.347, 0.598], ["O", 0.0139, 0.3628, 0.0145], ["O", 0.1743, 0.4037, 0.2756], ["Al", 0.1946, 0.8425, 0.5774], ["O", 0.5741, 0.0409, 0.8129], ["O", 0.9512, 0.7579, 0.8412], ["Al", 0.4875, 0.0703, 0.9372], ["O", 0.1759, 0.5508, 0.6611], ["Al", 0.2851, 0.6112, 0.9231], ["O", 0.2941, 0.8608, 0.6985], ["O", 0.1444, 0.9175, 0.929], ["Al", 0.8346, 0.832, 0.4887], ["O", 0.7526, 0.9601, 0.1739], ["O", 0.5088, 0.5742, 0.3318], ["O", 0.7238, 0.6671, 0.2446], ["Ta", 0.3575, 0.6356, 0.3715], ["O", 0.2362, 0.4783, 0.9995], ["Al", 0.2329, 0.1578, 0.9317], ["O", 0.7768, 0.2701, 0.1358], ["O", 0.6511, 0.719, 0.0098], ["Al", 0.4395, 0.7993, 0.6735], ["O", 0.4091, 0.3822, 0.178], ["Al", 0.8305, 0.5912, 0.3375], ["O", 0.8309, 0.669, 0.4732], ["O", 0.2868, 0.7695, 0.4561], ["O", 0.3361, 0.0387, 0.9008], ["O", 0.7046, 0.8846, 0.4263], ["O", 0.9338, 0.9389, 0.5506], ["O", 0.3695, 0.5402, 0.8052], ["O", 0.8566, 0.6191, 0.0329], ["Al", 0.7486, 0.0293, 0.8163], ["Al", 0.2399, 0.9031, 0.3394], ["Al", 0.082, 0.1402, 0.2619], ["Al", 0.5414, 0.4472, 0.2399], ["O", 0.8036, 0.4073, 0.9286], ["Al", 0.7951, 0.1642, 0.5555], ["O", 0.0615, 0.4038, 0.4706], ["O", 0.4785, 0.3989, 0.5983], ["Al", 0.767, 0.2924, 0.2996], ["O", 0.9531, 0.1623, 0.5916], ["O", 0.0475, 0.5286, 0.8661], ["O", 0.154, 0.9514, 0.4738], ["Al", 0.3149, 0.1184, 0.3422], ["Al", 0.6178, 0.3945, 0.6833], ["O", 0.7588, 0.6275, 0.8122], ["O", 0.6037, 0.3326, 0.3369], ["Al", 0.0612, 0.7834, 0.9589], ["O", 0.1743, 0.1107, 0.672], ["O", 0.2629, 0.2832, 0.8345]]}, "structure_after_r2scan": {"lattice_angstrom": [[11.263, 0.283, 0.183], [0.283, 11.153, -0.173], [0.183, -0.173, 10.984]], "sites_fractional": [["O", 0.6818, 0.5143, 0.6179], ["O", 0.3013, 0.5979, 0.1937], ["O", 0.5936, 0.3634, 0.838], ["O", 0.5163, 0.2073, 0.009], ["O", 0.0507, 0.3332, 0.741], ["O", 0.9863, 0.0992, 0.0971], ["O", 0.9492, 0.8895, 0.0422], ["Al", 0.033, 0.72, 0.25], ["O", 0.9989, 0.2765, 0.2431], ["O", 0.4217, 0.1078, 0.2104], ["O", 0.1018, 0.7207, 0.1008], ["O", 0.7486, 0.1607, 0.9096], ["O", 0.9128, 0.8188, 0.299], ["O", 0.7902, 0.1905, 0.4064], ["Al", 0.5607, 0.0546, 0.653], ["O", 0.4457, 0.1764, 0.6407], ["Al", 0.4516, 0.9464, 0.1877], ["Al", 0.0159, 0.4205, 0.3168], ["O", 0.3474, 0.834, 0.2224], ["Ta", 0.3459, 0.5168, 0.6395], ["O", 0.9824, 0.0422, 0.3235], ["Al", 0.5791, 0.8355, 0.9325], ["Al", 0.9179, 0.4869, 0.9543], ["Al", 0.0061, 0.0138, 0.9488], ["Al", 0.0633, 0.6471, 0.755], ["Ta", 0.8021, 0.6154, 0.6495], ["Al", 0.2628, 0.4472, 0.1459], ["O", 0.5085, 0.9453, 0.0352], ["O", 0.3826, 0.2644, 0.4048], ["Al", 0.2939, 0.2235, 0.6793], ["Al", 0.7113, 0.8426, 0.2669], ["Al", 0.2951, 0.8722, 0.8767], ["O", 0.2527, 0.2285, 0.0718], ["O", 0.3799, 0.9883, 0.4026], ["Ta", 0.6792, 0.3044, 0.97], ["Ta", 0.5322, 0.2559, 0.4807], ["Al", 0.0519, 0.1745, 0.7199], ["O", 0.209, 0.0228, 0.2502], ["O", 0.2918, 0.5178, 0.4462], ["O", 0.724, 0.8786, 0.8823], ["Al", 0.9099, 0.9632, 0.1939], ["O", 0.8375, 0.4332, 0.3322], ["Al", 0.7012, 0.6065, 0.099], ["O", 0.1714, 0.7557, 0.3096], ["O", 0.8052, 0.7902, 0.6513], ["Al", 0.1274, 0.3888, 0.8895], ["O", 0.1688, 0.6999, 0.8586], ["O", 0.4676, 0.8128, 0.828], ["O", 0.9145, 0.9944, 0.8072], ["Al", 0.0111, 0.0324, 0.4803], ["Al", 0.9383, 0.2538, 0.0993], ["O", 0.5752, 0.0934, 0.4683], ["Al", 0.5407, 0.9382, 0.4315], ["Al", 0.8017, 0.7387, 0.9235], ["O", 0.5168, 0.91, 0.5927], ["O", 0.9849, 0.5772, 0.2776], ["O", 0.6284, 0.4698, 0.1111], ["O", 0.3242, 0.7453, 0.9952], ["Al", 0.2217, 0.3524, 0.4216], ["O", 0.5554, 0.8787, 0.278], ["O", 0.9589, 0.5519, 0.6545], ["Al", 0.9346, 0.8651, 0.7039], ["Al", 0.3999, 0.2311, 0.1181], ["O", 0.1793, 0.2015, 0.3796], ["O", 0.0754, 0.1408, 0.8814], ["O", 0.671, 0.2765, 0.5966], ["O", 0.4288, 0.6545, 0.6079], ["Al", 0.0791, 0.4333, 0.6228], ["Al", 0.252, 0.7437, 0.1414], ["O", 0.0701, 0.7808, 0.6548], ["O", 0.7246, 0.0601, 0.656], ["O", 0.2517, 0.3532, 0.5927], ["O", 0.0097, 0.3613, 0.0094], ["O", 0.1769, 0.4116, 0.2709], ["Al", 0.1948, 0.8473, 0.5901], ["O", 0.5737, 0.0383, 0.8124], ["O", 0.9494, 0.7555, 0.8455], ["Al", 0.4837, 0.0681, 0.9382], ["O", 0.1757, 0.5548, 0.6628], ["Al", 0.28, 0.6091, 0.9201], ["O", 0.2908, 0.8606, 0.7102], ["O", 0.1432, 0.9173, 0.9303], ["Al", 0.8315, 0.8232, 0.4841], ["O", 0.7589, 0.9604, 0.1854], ["O", 0.4937, 0.5823, 0.3249], ["O", 0.7275, 0.6735, 0.2436], ["Ta", 0.34, 0.6465, 0.3607], ["O", 0.228, 0.4799, 0.9949], ["Al", 0.2253, 0.1581, 0.9292], ["O", 0.7819, 0.2738, 0.1364], ["O", 0.6473, 0.7211, 0.0124], ["Al", 0.4381, 0.8034, 0.672], ["O", 0.4084, 0.3794, 0.1753], ["Al", 0.8317, 0.5897, 0.3291], ["O", 0.8291, 0.662, 0.47], ["O", 0.3068, 0.7827, 0.473], ["O", 0.3343, 0.0381, 0.9049], ["O", 0.6991, 0.8752, 0.4283], ["O", 0.9243, 0.9271, 0.5475], ["O", 0.3677, 0.5328, 0.804], ["O", 0.8494, 0.614, 0.0319], ["Al", 0.7452, 0.0246, 0.8168], ["Al", 0.2482, 0.901, 0.3537], ["Al", 0.0888, 0.137, 0.2594], ["Al", 0.5329, 0.4484, 0.2386], ["O", 0.7999, 0.399, 0.9232], ["Al", 0.7931, 0.1649, 0.5597], ["O", 0.0655, 0.4055, 0.4682], ["O", 0.48, 0.4011, 0.596], ["Al", 0.7669, 0.2978, 0.3014], ["O", 0.9526, 0.152, 0.5923], ["O", 0.0383, 0.5268, 0.8654], ["O", 0.1489, 0.9508, 0.4826], ["Al", 0.3157, 0.1189, 0.3398], ["Al", 0.6121, 0.3986, 0.6873], ["O", 0.7642, 0.628, 0.8133], ["O", 0.6038, 0.3386, 0.335], ["Al", 0.0602, 0.7873, 0.9631], ["O", 0.1884, 0.1192, 0.6606], ["O", 0.2559, 0.2823, 0.8351]]}, "run_times": ["r²SCAN and HSE06 on the channel's crystal in our DFT code (4 atoms): 11 s on 16 vCPUs (Intel Xeon).", "melt and quench of the insulator on the channel with PET-MAD, 10 runs (302 atoms): 1,329 to 1,986 s each on 16 vCPUs (AMD EPYC).", "r²SCAN relaxation of the stack in our DFT code, 10 runs (392 atoms): 284 to 686 s each on 16 vCPUs (AMD EPYC, Intel Xeon).", "melt, quench and vibrations of the glass with PET-MAD, on its energy's gradient, 6 runs (120 atoms): 2,343 to 4,882 s each on 4 vCPUs (AMD EPYC, Intel Xeon).", "r²SCAN relaxation of the glass in our DFT code, 6 runs (120 atoms): 90 to 386 s each on 16 vCPUs (AMD EPYC, Intel Xeon).", "levels of the glass in our DFT code, once with HSE06 and twice with dielectric-dependent PBE0, 6 runs (120 atoms): 142 to 368 s each on 16 vCPUs (AMD EPYC)."]}